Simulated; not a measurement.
{"formula": "Cs2MgCl4", "space_group": "Pnma", "property": "surface energy and band edges", "of": {"face": "(1 0 1)", "termination": "2 Cl, with Cs at 0.18 Å and Cl at 0.61 Å beneath it as cut"}, "method": {"name": "r²SCAN+rVV10 on a slab, with HSE06 for the band edges that are marked so", "program": "dft", "known_error": "In our tests on ten faces, ionisation energies were on average 0.4 eV off in HSE06 and 0.8 in r²SCAN, and up to 1.1 and 1.7 too low (MgO), and seven faces' affinities 0.3 and 0.4 eV off on average, and up to 0.9 and 1.2; the surface energy is untested."}, "notes": ["The band edges are the crystal's own, and leave out the face's states in the gap.", "The cut breaks 20.1 Cs–Cl (3.43 to 4.20 Å) bonds per nm², for the two new faces together.", "The slab is bare and stoichiometric. A learned potential (PET-OMat) chose its cut and starting positions, from which r²SCAN+rVV10 relaxed it, with its middle held. A reconstruction may have been missed.", "The remaining notes are on the crystal's structure and ground state.", "A real form can lie above another if it is made at high pressure or temperature. DFT can also misrank two forms, as r²SCAN puts rutile above anatase, and hcp Co above bcc.", "The gap of a halide in r²SCAN+rVV10 is typically 25 to 35% too narrow, by our tests."], "caution": "Some of these results are doubtful; see the notes after them.", "structure": {"cell": {"a": 9.783, "b": 7.346, "c": 12.96}, "sites": [["Cs", "4c", 0.0234, 0.25, 0.1749], ["Cs", "4c", 0.3628, 0.25, 0.9046], ["Mg", "4c", 0.2673, 0.25, 0.5776], ["Cl", "4c", 0.0032, 0.25, 0.9015], ["Cl", "4c", 0.1881, 0.25, 0.4087], ["Cl", "8d", 0.1722, -0.0049, 0.6534]], "relaxed_in": "r²SCAN+rVV10", "starting_structure": "a measured one from the Crystallography Open Database", "slab": {"atoms": 84, "thickness_A": 23.4, "surface_cell": {"a": 7.35, "b": 16.24, "gamma": 90.0}}}, "values": {"surface_energy_J_per_m2": 0.24, "ionisation_energy_eV": 7.11, "electron_affinity_eV": 1.33, "ionisation_energy_hse06_eV": 7.7, "electron_affinity_hse06_eV": 1.19, "gap_at_face_eV": 4.88, "filled_surface_states_above_valence_top_eV": 0.77, "empty_surface_states_below_conduction_bottom_eV": 0.12, "tensile_surface_stress_averaged_over_directions_N_per_m": -0.1, "outer_atoms_move_out_from_slab_middle_A": {"Cl": -0.04}}, "ground_state": {"method": "r²SCAN+rVV10", "program": "dft", "energy_above_hull_meV_per_atom": 30, "magnetic_order": "none"}, "notes_on_the_results": {"notes": ["The lowest of the face's empty states lies only 1.46 eV under the vacuum level, and so may reach well outside the face.", "Another cut of this face gives 0.26 J/m².", "The remaining notes are on the crystal's structure and ground state.", "Another structure of this formula, one built by analogy with a form of Cs₂CaCl₄, in space group I4/mmm, lies 28 meV per atom below the crystal."]}, "run_times": {"this_property": ["The learned potential PET-OMat, first guess at the structure, which DFT may not use (28 atoms): 15 s on 4 vCPUs (AMD EPYC).", "The learned potential PET-OMat, screening and relaxations of candidate slabs, 3 runs (at most 128 atoms): from 1.9 min (1 face) to 11 min (13 faces) on 16 vCPUs, summing to 17 min.", "r²SCAN+rVV10 relaxation in a fixed cell, 10 runs (cell with vacuum): from 27 s (56 atoms, 6 k-points, 5 steps) to 1.7 min (84 atoms, 6 k-points, 6 steps) on 16 vCPUs (AMD EPYC), summing to 8.1 min.", "r²SCAN+rVV10 single point, 15 runs: from 9 s (28 atoms, 24 k-points) to 54 s (84 atoms, 6 k-points, cell with vacuum) on 16 vCPUs, summing to 7.2 min.", "r²SCAN+rVV10 single point, 3 runs (28 atoms): from 21 s (18 k-points) to 36 s (4 k-points, cell with vacuum) on 4 vCPUs (AMD EPYC), summing to 80 s.", "r²SCAN+rVV10 single point with band energies, 5 runs (bands at 14 k-points, cell with vacuum): from 83 s (56 atoms, 9 k-points) to 3.0 min (84 atoms, 6 k-points) on 16 vCPUs, summing to 9.4 min.", "r²SCAN+rVV10 single point with band energies, 2 runs (28 atoms, bands at 1 k-point): 14 s (8 k-points) and 19 s (12 k-points) on 4 vCPUs (AMD EPYC).", "HSE06 single point with band energies (28 atoms, 8 k-points, bands at 2 k-points): 33 s on 32 vCPUs (AMD EPYC).", "HSE06 single point, 5 runs (cell with vacuum): from 42 s (28 atoms, 4 k-points) to 98 s (56 atoms, 2 k-points) on 16 vCPUs, summing to 5.9 min.", "Together these used 13 vCPU-hours.", "These runs were for 5 cuts of its faces together."]}}